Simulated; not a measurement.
{"formula": "SrZn2In5", "space_group": "Immm", "property": "plasma frequency and Fermi velocity", "method": {"name": "r²SCAN", "program": "The DFT code and BoltzTraP2 26.3.1", "known_error": "In our tests on 28 metals, its plasma frequencies missed the measured ones by 13% in the median and were mostly too high, most of all in the magnets Fe and FeSn, at 1.7 and 2.6 times the measured."}, "notes": ["BoltzTraP2 interpolated the bands from 1272 irreducible k-points. The sums over the Fermi surface are at 300 K, without spin–orbit coupling. The plasma frequency is Drude's, unscreened. All electrons are taken to have one mean free path λ, which isn't calculated. Correlations that make electrons heavier are left out."], "values": {"plasma_frequency_eV": 4.74, "rms_fermi_velocity_1e5_m_per_s": 7.73, "resistivity_times_mean_free_path_1e-16_ohm_m2": 18.6, "lowest_plasma_frequency_eV": 4.3, "highest_plasma_frequency_eV": 5.48, "resistivity_times_mean_free_path_along_best_axis_1e-16_ohm_m2": 14.6, "resistivity_times_mean_free_path_along_worst_axis_1e-16_ohm_m2": 24.1}, "structure": {"cell": {"a": 4.646, "b": 7.869, "c": 10.917}, "sites": [["Sr", "2a", 0, 0, 0], ["Zn", "4j", 0.5, 0, 0.2483], ["In", "2d", 0.5, 0, 0.5], ["In", "8l", 0, 0.193, 0.3555]], "relaxed_in": "r²SCAN", "starting_structure": "a calculated one from the Alexandria database"}, "ground_state": {"method": "r²SCAN", "program": "dft", "energy_above_hull_meV_per_atom": 76, "magnetic_order": "none"}, "notes_on_the_results": {"notes": ["The plasma frequency is 5.48 eV along a, 4.35 along b and 4.30 along c, with a root mean square of 4.74. On their own k-mesh, these sums have 0.36 states per eV and atom at the Fermi level.", "The resistivity times λ is 14.6 × 10⁻¹⁶ Ω m² along a, 19.5 along b and 24.1 along c, with a harmonic mean of 18.6."]}, "run_times": {"this_property": ["r²SCAN single point with band energies (8 atoms, 288 k-points, bands at 71 k-points): 14 s on 4 vCPUs (AMD EPYC).", "r²SCAN single point with band energies, 6 runs (8 atoms, 288 k-points): from 13 s (bands at 450 k-points) to 28 s (bands at 188 k-points) on 16 vCPUs, summing to 1.9 min.", "BoltzTraP2, band interpolation and Boltzmann transport, 4 runs (8 atoms, 5 bands): from 7 s (71 irreducible k-points) to 15 s (1,272 irreducible k-points) on 4 vCPUs, summing to 38 s.", "Together these used 34 vCPU-minutes."]}}